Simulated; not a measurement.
{"material": "CoSn₂ on Si(001)", "family": "metallic compounds on silicon and germanium", "design": {"semiconductor": "Si", "face": "(001)", "contact": "CoSn2"}, "name": "CoSn₂ on Si(001)", "semiconductor": "Si", "semiconductor_face": "(001)", "contact": "CoSn2", "contact_structure": "relaxed from COD 1524261", "contact_space_group": "I4/mcm", "spin": "none, so any magnetic order is left out", "terminating_element": null, "segregated_element": null, "method": "Periodic cells of alternating semiconductor and contact, each with two interfaces and its own orientation of the contact, which takes the strain. The learned potential PET-MAD chose each cell's endings and arrangement. Our DFT code then relaxed all but the semiconductor's middle in r²SCAN (PAW, 480 eV). A barrier joins r²SCAN's Fermi level to the bulk's HSE06 band edges through the electrostatic potential in that middle, with spin–orbit coupling in the valence edge. It and the interface energy are means of the cell's two interfaces. The interface energy is against the bulk semiconductor and the strained contact, whose strain energy is the learned potential's, at the chemical potentials given, which are in the middle of any range that is left free, and against the pure element for any added atoms. That with no reservoir has each cell at the potentials that favour it least, of those that the two crystals allow. A relaxation has settled once its forces are under 0.12 eV/Å and the next step promises under 0.03 eV, or once they are under 0.35 eV/Å and two steps have gained under 0.03 eV.", "check_against_measurements": {"summary": "This method failed its comparison with measurements on such contacts. Against published barriers of 12 compound contacts on Si and Ge, half of them sputtered nitrides and most with one reading, it was 0.30 eV off (root mean square). The difference between two contacts was 0.36 eV off, which is worse than the 0.26 eV of predicting none, and had the right sign in only 7 of 18 pairs that differ by 0.2 eV or more. Three of the nitrides, including the worst miss, had an amorphous layer at the interface, which the calculation lacks, but it fails without them too. SiGe and interface energies are unchecked. So these values are this method's, and aren't known to be a real contact's.", "properties": {}}, "notes": ["every interface is clean and at 0 K; the search lets the outer 3 to 4 Å of each crystal mix, which for a reactive metal can take up most or all of the contact, as that may be only 11 Å thick", "the search is short and can miss the lowest arrangement, and the barriers have no image lowering or band bending", "the k-mesh is shifted to leave out the zone's centre, so states at a band's very edge aren't sampled; a negative barrier means that the Fermi level lies in the band, and its size is rough", "VASP supplied the band edges' small steps from the k-mesh to the true extrema, and the spin–orbit shift"], "caution": "Some of these results are doubtful; see the notes after them.", "electron_barrier_eV": 0.59, "hole_barrier_eV": 0.53, "hse06_band_gap_eV": 1.12, "interface_energy_J_per_m2": 0.76, "interface_energy_with_no_reservoir_J_per_m2": 0.76, "values_are": "means over the cells", "cells_without_a_result": 0, "barrier_standard_error_eV": 0.1, "barrier_standard_error_is": "from the 0.14 eV by which such a contact's cells usually scatter", "chemical_potentials_against_the_elements_eV": {"Si": 0.0, "Co": 0.03, "Sn": 0.03}, "cells": [{"contact_face": "(110)", "contact_strains_percent": [1.6, 0.2], "area_angstrom2": 74.0, "formula": "Co28Si84Sn36", "electron_barrier_eV": 0.56, "hole_barrier_eV": 0.56, "interface_energy_J_per_m2": 0.9, "k_mesh": [6, 2, 1], "largest_force_eV_per_angstrom": 0.112, "relaxation_settled": true, "thickest_mixed_layer_angstrom": 1.4, "contact_atoms": 64, "contact_atoms_over_3.6_angstrom_from_the_semiconductors": 35, "structure_from_the_learned_potential": {"lattice_angstrom": [[3.846, 3.846, 0.0], [-11.539, 7.693, 0.0], [6.174, -2.318, 37.049]], "species": ["Sn", "Sn", "Sn", "Sn", "Sn", "Sn", "Sn", "Sn", "Sn", "Co", "Co", "Co", "Co", "Co", "Co", "Co", "Co", "Si", "Si", "Si", "Si", "Si", "Si", "Si", "Si", "Si", "Si", "Si", "Si", "Si", "Si", "Si", "Si", "Si", "Si", "Si", "Si", "Si", "Si", "Si", "Si", "Si", "Si", "Si", "Si", "Si", "Si", "Si", "Si", "Si", "Si", "Si", "Si", "Si", "Si", "Si", "Si", "Si", "Si", "Si", "Si", "Si", "Si", "Si", "Si", "Si", "Si", "Si", "Si", "Si", "Si", "Si", "Si", "Si", "Si", "Si", "Si", "Si", "Si", "Si", "Si", "Si", "Si", "Si", "Si", "Si", "Si", "Si", "Si", "Si", "Si", "Si", "Si", "Si", "Si", "Si", "Co", "Si", "Si", "Si", "Si", "Co", "Si", "Co", "Co", "Co", "Co", "Sn", "Co", "Co", "Sn", "Sn", "Sn", "Sn", "Sn", "Sn", "Sn", "Sn", "Sn", "Sn", "Sn", "Co", "Co", "Co", "Co", "Co", "Co", "Sn", "Sn", "Sn", "Sn", "Sn", "Sn", "Sn", "Sn", "Sn", "Sn", "Sn", "Sn", "Co", "Co", "Co", "Co", "Co", "Co", "Sn", "Sn", "Sn"], "cartesian_positions_angstrom": [[-8.58, 6.918, -13.805], [-6.407, 4.993, -13.773], [-7.667, 9.87, -13.723], [1.675, 4.541, -13.625], [-3.379, 5.867, -13.569], [-1.313, 3.602, -13.516], [-5.588, 7.907, -12.148], [0.994, 1.163, -12.019], [-4.265, 3.217, -11.865], [0.333, 3.631, -11.678], [2.878, 3.286, -11.757], [-8.027, 8.208, -11.683], [-3.18, 7.516, -11.606], [-5.357, 5.527, -11.402], [-2.029, 5.045, -11.296], [-6.066, 10.229, -11.336], [-1.94, 1.995, -11.199], [-7.646, 5.961, -10.756], [0.03, 5.043, -10.084], [-7.865, 9.72, -10.074], [-3.704, 6.048, -10.065], [-0.03, 2.49, -9.863], [-5.859, 5.74, -9.047], [-5.673, 9.721, -9.024], [-1.985, 1.918, -8.768], [-1.843, 5.633, -8.793], [1.879, 1.944, -8.623], [-5.757, 7.718, -7.677], [-5.767, 3.853, -7.59], [-9.581, 7.637, -7.455], [-1.989, 3.8, -7.384], [1.952, 3.883, -7.37], [3.894, 3.841, -6.081], [-3.862, 7.685, -6.204], [-7.628, 7.698, -6.159], [-0.017, 3.845, -6.086], [-3.92, 3.856, -6.1], [0.0, 1.923, -4.76], [-7.693, 5.77, -4.76], [-7.693, 9.616, -4.76], [0.0, 5.77, -4.76], [-3.846, 5.77, -4.76], [-5.77, 9.616, -3.4], [-1.923, 5.77, -3.4], [-5.77, 5.77, -3.4], [1.923, 1.923, -3.4], [-1.923, 1.923, -3.4], [-9.616, 7.693, -2.04], [-1.923, 7.693, -2.04], [-5.77, 7.693, -2.04], [1.923, 3.846, -2.04], [-1.923, 3.846, -2.04], [-3.846, 7.693, -0.68], [0.0, 3.846, -0.68], [-3.846, 3.846, -0.68], [-7.693, 7.693, -0.68], [3.846, 3.846, -0.68], [-7.693, 5.77, 0.68], [0.0, 5.77, 0.68], [-3.846, 5.77, 0.68], [-7.693, 9.616, 0.68], [0.0, 1.923, 0.68], [-1.923, 5.77, 2.04], [1.923, 1.923, 2.04], [-1.923, 1.923, 2.04], [-5.77, 5.77, 2.04], [-5.77, 9.616, 2.04], [-1.923, 7.693, 3.4], [1.923, 3.846, 3.4], [-1.923, 3.846, 3.4], [-5.77, 7.693, 3.4], [-9.616, 7.693, 3.4], [0.0, 3.846, 4.76], [-7.693, 7.693, 4.76], [3.846, 3.846, 4.76], [-3.846, 3.846, 4.76], [-3.846, 7.693, 4.76], [0.067, 5.764, 6.109], [-7.715, 9.629, 6.12], [-0.042, 1.941, 6.219], [-3.786, 5.754, 6.105], [-7.748, 5.764, 6.075], [-5.785, 5.712, 7.32], [-5.801, 9.71, 7.476], [-1.816, 5.68, 7.447], [-9.599, 9.626, 7.545], [-2.002, 1.969, 7.676], [-5.932, 7.636, 8.568], [-1.899, 7.65, 8.669], [1.978, 3.82, 8.994], [-9.647, 7.727, 8.974], [-1.854, 3.962, 9.049], [-3.964, 7.607, 9.682], [-7.591, 7.851, 10.131], [0.123, 3.144, 10.278], [-0.01, 0.464, 10.365], [-5.332, 6.174, 10.747], [-3.173, 5.313, 10.655], [-5.29, 3.874, 10.961], [-7.645, 5.619, 11.053], [-7.369, 9.711, 11.642], [2.227, 3.399, 11.744], [-1.518, 3.85, 12.008], [-0.218, 1.936, 12.091], [-7.138, 7.508, 12.392], [-1.814, 6.059, 12.419], [-3.715, 4.164, 12.536], [0.8, 5.458, 12.638], [-5.323, 9.572, 12.646], [-6.36, 4.928, 12.757], [-9.616, 8.308, 12.832], [-4.492, 6.99, 12.976], [2.744, 3.432, 14.457], [-5.259, 3.778, 14.658], [-7.55, 6.084, 14.656], [-0.254, 2.586, 14.618], [-6.714, 9.007, 14.666], [-2.335, 4.721, 14.699], [0.694, 5.509, 15.906], [-9.664, 8.198, 15.971], [-4.513, 6.876, 16.022], [-3.874, 4.327, 16.825], [1.259, 3.007, 16.756], [-5.127, 9.44, 16.819], [-1.933, 6.238, 16.795], [-0.657, 1.065, 16.755], [-7.065, 7.516, 16.815], [-6.438, 4.952, 17.532], [-1.287, 3.636, 17.498], [-7.717, 10.086, 17.524], [-3.475, 5.806, 18.988], [1.702, 4.515, 18.956], [-8.568, 7.108, 19.028], [-0.44, 6.63, 18.954], [0.872, 1.517, 18.985], [-5.584, 7.939, 19.028], [-1.29, 3.646, 20.413], [-7.683, 10.086, 20.511], [-6.466, 4.936, 20.494], [-1.967, 6.189, 21.105], [-0.604, 1.106, 21.164], [-7.086, 7.547, 21.316], [-3.922, 4.265, 21.156], [1.349, 3.036, 21.209], [-5.149, 9.452, 21.215], [-4.537, 6.829, 21.996], [0.642, 5.56, 21.888], [-9.625, 8.202, 22.077]]}, "structure_relaxed_in_r2scan": {"lattice_angstrom": [[3.846, 3.846, 0.0], [-11.539, 7.693, 0.0], [6.182, -2.34, 37.045]], "species": ["Sn", "Sn", "Sn", "Sn", "Sn", "Sn", "Sn", "Sn", "Sn", "Co", "Co", "Co", "Co", "Co", "Co", "Co", "Co", "Si", "Si", "Si", "Si", "Si", "Si", "Si", "Si", "Si", "Si", "Si", "Si", "Si", "Si", "Si", "Si", "Si", "Si", "Si", "Si", "Si", "Si", "Si", "Si", "Si", "Si", "Si", "Si", "Si", "Si", "Si", "Si", "Si", "Si", "Si", "Si", "Si", "Si", "Si", "Si", "Si", "Si", "Si", "Si", "Si", "Si", "Si", "Si", "Si", "Si", "Si", "Si", "Si", "Si", "Si", "Si", "Si", "Si", "Si", "Si", "Si", "Si", "Si", "Si", "Si", "Si", "Si", "Si", "Si", "Si", "Si", "Si", "Si", "Si", "Si", "Si", "Si", "Si", "Si", "Co", "Si", "Si", "Si", "Si", "Co", "Si", "Co", "Co", "Co", "Co", "Sn", "Co", "Co", "Sn", "Sn", "Sn", "Sn", "Sn", "Sn", "Sn", "Sn", "Sn", "Sn", "Sn", "Co", "Co", "Co", "Co", "Co", "Co", "Sn", "Sn", "Sn", "Sn", "Sn", "Sn", "Sn", "Sn", "Sn", "Sn", "Sn", "Sn", "Co", "Co", "Co", "Co", "Co", "Co", "Sn", "Sn", "Sn"], "cartesian_positions_angstrom": [[-8.606, 6.922, -13.804], [-6.41, 5.01, -13.755], [-7.691, 9.875, -13.686], [1.7, 4.563, -13.615], [-3.376, 5.896, -13.572], [-1.29, 3.616, -13.517], [-5.597, 7.896, -12.126], [0.961, 1.161, -11.984], [-4.235, 3.28, -11.826], [0.366, 3.653, -11.689], [2.836, 3.287, -11.689], [-8.049, 8.181, -11.671], [-3.197, 7.497, -11.599], [-5.512, 5.519, -11.309], [-1.939, 5.064, -11.293], [-6.087, 10.237, -11.352], [-1.876, 2.004, -11.218], [-7.714, 5.968, -10.728], [0.066, 5.042, -10.08], [-7.83, 9.659, -10.071], [-3.713, 5.959, -10.136], [-0.022, 2.536, -9.844], [-5.861, 5.722, -9.013], [-5.654, 9.722, -9.0], [-1.985, 1.935, -8.765], [-1.868, 5.627, -8.812], [1.894, 1.947, -8.64], [-5.757, 7.707, -7.669], [-5.772, 3.827, -7.583], [-9.575, 7.649, -7.447], [-1.988, 3.81, -7.383], [1.954, 3.887, -7.379], [3.892, 3.842, -6.084], [-3.862, 7.678, -6.197], [-7.624, 7.7, -6.152], [-0.014, 3.847, -6.091], [-3.922, 3.854, -6.099], [0.0, 1.923, -4.76], [-7.693, 5.77, -4.76], [-7.693, 9.616, -4.76], [0.0, 5.77, -4.76], [-3.846, 5.77, -4.76], [-5.77, 9.616, -3.4], [-1.923, 5.77, -3.4], [-5.77, 5.77, -3.4], [1.923, 1.923, -3.4], [-1.923, 1.923, -3.4], [-9.616, 7.693, -2.04], [-1.923, 7.693, -2.04], [-5.77, 7.693, -2.04], [1.923, 3.846, -2.04], [-1.923, 3.846, -2.04], [-3.846, 7.693, -0.68], [0.0, 3.846, -0.68], [-3.846, 3.846, -0.68], [-7.693, 7.693, -0.68], [3.846, 3.846, -0.68], [-7.693, 5.77, 0.68], [0.0, 5.77, 0.68], [-3.846, 5.77, 0.68], [-7.693, 9.616, 0.68], [0.0, 1.923, 0.68], [-1.923, 5.77, 2.04], [1.923, 1.923, 2.04], [-1.923, 1.923, 2.04], [-5.77, 5.77, 2.04], [-5.77, 9.616, 2.04], [-1.923, 7.693, 3.4], [1.923, 3.846, 3.4], [-1.923, 3.846, 3.4], [-5.77, 7.693, 3.4], [-9.616, 7.693, 3.4], [0.0, 3.846, 4.76], [-7.693, 7.693, 4.76], [3.846, 3.846, 4.76], [-3.846, 3.846, 4.76], [-3.846, 7.693, 4.76], [0.079, 5.772, 6.111], [-7.715, 9.625, 6.115], [-0.036, 1.941, 6.222], [-3.781, 5.753, 6.105], [-7.741, 5.766, 6.073], [-5.781, 5.71, 7.318], [-5.798, 9.708, 7.468], [-1.812, 5.691, 7.437], [-9.596, 9.623, 7.545], [-1.982, 1.98, 7.684], [-5.923, 7.643, 8.543], [-1.903, 7.655, 8.674], [2.0, 3.82, 8.981], [-9.656, 7.721, 8.975], [-1.829, 3.991, 9.066], [-3.97, 7.623, 9.707], [-7.584, 7.858, 10.107], [0.149, 3.16, 10.301], [-0.007, 0.465, 10.39], [-5.385, 6.179, 10.656], [-3.179, 5.325, 10.674], [-5.268, 3.869, 10.956], [-7.67, 5.647, 11.052], [-7.381, 9.688, 11.608], [2.191, 3.435, 11.731], [-1.529, 3.836, 12.034], [-0.22, 1.948, 12.099], [-7.182, 7.5, 12.405], [-1.802, 6.047, 12.419], [-3.708, 4.121, 12.544], [0.807, 5.447, 12.614], [-5.341, 9.566, 12.641], [-6.343, 4.922, 12.707], [-9.637, 8.316, 12.799], [-4.511, 6.965, 12.905], [2.757, 3.44, 14.433], [-5.266, 3.775, 14.642], [-7.553, 6.07, 14.638], [-0.243, 2.585, 14.609], [-6.725, 8.982, 14.656], [-2.358, 4.722, 14.694], [0.706, 5.51, 15.908], [-9.655, 8.202, 15.965], [-4.513, 6.868, 16.004], [-3.869, 4.294, 16.838], [1.252, 3.005, 16.779], [-5.136, 9.444, 16.816], [-1.95, 6.242, 16.789], [-0.646, 1.04, 16.753], [-7.074, 7.517, 16.812], [-6.431, 4.957, 17.517], [-1.295, 3.641, 17.485], [-7.712, 10.075, 17.514], [-3.479, 5.794, 18.988], [1.713, 4.508, 18.957], [-8.566, 7.104, 19.024], [-0.453, 6.622, 18.961], [0.871, 1.519, 18.99], [-5.586, 7.938, 19.025], [-1.295, 3.65, 20.424], [-7.677, 10.083, 20.527], [-6.472, 4.934, 20.504], [-2.008, 6.198, 21.116], [-0.574, 1.102, 21.148], [-7.085, 7.545, 21.311], [-3.93, 4.24, 21.168], [1.355, 3.058, 21.235], [-5.151, 9.452, 21.228], [-4.547, 6.819, 22.02], [0.647, 5.561, 21.887], [-9.614, 8.204, 22.089]]}}, {"contact_face": "(110)", "contact_strains_percent": [4.9, -3.0], "area_angstrom2": 74.0, "formula": "Co26Si87Sn36", "electron_barrier_eV": 0.61, "hole_barrier_eV": 0.51, "interface_energy_J_per_m2": 0.63, "rough_electron_barriers_at_the_semiconductors_upper_and_lower_faces_from_the_field_in_its_middle_eV": [0.56, 0.67], "depth_of_the_deepest_atom_whose_bonding_differs_from_the_bulks_angstrom": 4.0, "k_mesh": [6, 2, 1], "largest_force_eV_per_angstrom": 0.075, "relaxation_settled": true, "thickest_mixed_layer_angstrom": 1.6, "contact_atoms": 62, "contact_atoms_over_3.6_angstrom_from_the_semiconductors": 35, "structure_from_the_learned_potential": {"lattice_angstrom": [[3.846, 3.846, 0.0], [-11.539, 7.693, 0.0], [-3.835, 4.559, 37.685]], "species": ["Sn", "Sn", "Sn", "Sn", "Sn", "Sn", "Sn", "Sn", "Co", "Co", "Sn", "Co", "Co", "Co", "Si", "Si", "Si", "Si", "Co", "Si", "Si", "Si", "Co", "Si", "Si", "Si", "Si", "Si", "Si", "Si", "Si", "Si", "Si", "Si", "Si", "Si", "Si", "Si", "Si", "Si", "Si", "Si", "Si", "Si", "Si", "Si", "Si", "Si", "Si", "Si", "Si", "Si", "Si", "Si", "Si", "Si", "Si", "Si", "Si", "Si", "Si", "Si", "Si", "Si", "Si", "Si", "Si", "Si", "Si", "Si", "Si", "Si", "Si", "Si", "Si", "Si", "Si", "Si", "Si", "Si", "Si", "Si", "Si", "Si", "Si", "Si", "Si", "Si", "Si", "Si", "Si", "Si", "Si", "Si", "Si", "Si", "Si", "Si", "Co", "Si", "Si", "Si", "Si", "Co", "Si", "Co", "Co", "Co", "Co", "Co", "Sn", "Sn", "Sn", "Sn", "Sn", "Sn", "Sn", "Sn", "Sn", "Sn", "Sn", "Sn", "Co", "Co", "Co", "Co", "Co", "Co", "Sn", "Sn", "Sn", "Sn", "Sn", "Sn", "Sn", "Sn", "Sn", "Sn", "Sn", "Sn", "Co", "Co", "Co", "Co", "Co", "Co", "Sn", "Sn", "Sn"], "cartesian_positions_angstrom": [[-5.469, 5.56, -14.232], [-7.64, 7.726, -14.158], [-6.684, 10.749, -14.15], [-2.33, 6.414, -14.133], [-0.156, 4.36, -14.029], [-1.148, 1.419, -14.002], [1.894, 2.3, -12.338], [-4.781, 8.524, -12.268], [-3.995, 6.022, -12.264], [-7.29, 9.159, -12.112], [-3.198, 3.376, -12.057], [0.064, 0.303, -11.996], [-0.532, 2.935, -11.892], [-1.304, 5.455, -11.875], [-6.005, 5.66, -11.349], [-2.448, 7.189, -11.134], [-9.951, 6.817, -10.936], [0.136, 4.528, -10.448], [-7.775, 6.6, -10.404], [0.026, 1.587, -10.158], [-3.846, 5.402, -10.084], [-7.648, 8.83, -9.932], [-1.94, 3.896, -9.796], [-1.762, 6.018, -9.159], [-2.05, 1.685, -9.064], [-6.007, 5.88, -8.903], [-5.478, 9.736, -8.792], [-9.6, 9.562, -8.762], [-1.961, 3.778, -7.586], [-5.701, 7.744, -7.513], [-5.766, 3.904, -7.549], [1.906, 3.824, -7.455], [-9.628, 7.705, -7.36], [3.816, 3.846, -6.081], [-3.811, 7.672, -6.126], [-7.643, 7.714, -6.116], [-0.053, 3.83, -6.154], [-3.844, 3.863, -6.169], [0.0, 1.923, -4.76], [-7.693, 5.77, -4.76], [-7.693, 9.616, -4.76], [0.0, 5.77, -4.76], [-3.846, 5.77, -4.76], [-5.77, 9.616, -3.4], [-1.923, 5.77, -3.4], [-5.77, 5.77, -3.4], [1.923, 1.923, -3.4], [-1.923, 1.923, -3.4], [-9.616, 7.693, -2.04], [-1.923, 7.693, -2.04], [-5.77, 7.693, -2.04], [1.923, 3.846, -2.04], [-1.923, 3.846, -2.04], [-3.846, 7.693, -0.68], [0.0, 3.846, -0.68], [-3.846, 3.846, -0.68], [-7.693, 7.693, -0.68], [3.846, 3.846, -0.68], [-7.693, 5.77, 0.68], [0.0, 5.77, 0.68], [-3.846, 5.77, 0.68], [-7.693, 9.616, 0.68], [0.0, 1.923, 0.68], [-1.923, 5.77, 2.04], [1.923, 1.923, 2.04], [-1.923, 1.923, 2.04], [-5.77, 5.77, 2.04], [-5.77, 9.616, 2.04], [-1.923, 7.693, 3.4], [1.923, 3.846, 3.4], [-1.923, 3.846, 3.4], [-5.77, 7.693, 3.4], [-9.616, 7.693, 3.4], [0.0, 3.846, 4.76], [-7.693, 7.693, 4.76], [3.846, 3.846, 4.76], [-3.846, 3.846, 4.76], [-3.846, 7.693, 4.76], [-0.004, 5.78, 6.142], [-7.705, 9.625, 6.099], [-0.013, 1.929, 6.114], [-3.839, 5.763, 6.16], [-7.668, 5.748, 6.115], [-5.772, 9.584, 7.42], [1.91, 1.94, 7.46], [-1.916, 2.023, 7.501], [-5.774, 5.721, 7.531], [-1.906, 5.726, 7.553], [-9.673, 7.655, 8.734], [1.813, 3.91, 8.755], [-5.882, 7.701, 8.804], [-1.831, 7.63, 8.934], [-1.883, 3.859, 9.036], [3.751, 3.832, 9.944], [-3.904, 7.6, 10.068], [0.14, 4.143, 10.381], [-3.802, 3.626, 10.476], [-8.576, 7.596, 10.8], [-6.291, 7.608, 11.002], [0.815, 1.774, 11.108], [-4.825, 5.795, 11.28], [-7.324, 5.581, 11.422], [-7.388, 9.755, 11.432], [0.122, 5.794, 12.021], [-1.491, 4.259, 12.339], [-5.373, 9.971, 12.526], [-4.286, 7.575, 12.572], [-9.226, 8.854, 12.566], [0.587, 3.369, 12.595], [-3.65, 4.561, 12.666], [-1.246, 1.402, 12.906], [-1.94, 6.946, 13.062], [-6.926, 7.961, 13.448], [-10.136, 7.282, 14.669], [2.289, 2.549, 14.698], [-4.921, 5.913, 14.702], [-4.04, 8.96, 14.762], [0.039, 4.588, 14.846], [-2.842, 3.742, 14.926], [-1.988, 6.75, 16.148], [-0.733, 1.587, 16.086], [-7.081, 8.059, 16.332], [-4.516, 7.41, 16.95], [-3.302, 2.231, 16.948], [-9.682, 8.669, 16.95], [-3.909, 4.858, 17.037], [1.248, 3.524, 16.976], [-9.001, 6.142, 16.969], [-6.45, 5.451, 17.72], [-1.34, 4.177, 17.736], [-7.744, 10.633, 17.694], [-3.446, 6.341, 19.193], [1.677, 5.037, 19.162], [-8.576, 7.607, 19.211], [-4.358, 3.341, 19.171], [0.784, 2.046, 19.183], [-5.599, 8.473, 19.199], [-1.348, 4.196, 20.662], [-7.739, 10.6, 20.658], [-6.447, 5.481, 20.671], [-3.923, 4.854, 21.36], [1.229, 3.565, 21.368], [-9.003, 6.076, 21.376], [-3.282, 2.284, 21.326], [-9.686, 8.63, 21.411], [-4.508, 7.394, 21.414], [-1.968, 6.777, 22.206], [-0.731, 1.634, 22.247], [-7.036, 8.037, 22.231]]}, "structure_relaxed_in_r2scan": {"lattice_angstrom": [[3.846, 3.846, 0.0], [-11.539, 7.693, 0.0], [-3.818, 4.557, 37.709]], "species": ["Sn", "Sn", "Sn", "Sn", "Sn", "Sn", "Sn", "Sn", "Co", "Co", "Sn", "Co", "Co", "Co", "Si", "Si", "Si", "Si", "Co", "Si", "Si", "Si", "Co", "Si", "Si", "Si", "Si", "Si", "Si", "Si", "Si", "Si", "Si", "Si", "Si", "Si", "Si", "Si", "Si", "Si", "Si", "Si", "Si", "Si", "Si", "Si", "Si", "Si", "Si", "Si", "Si", "Si", "Si", "Si", "Si", "Si", "Si", "Si", "Si", "Si", "Si", "Si", "Si", "Si", "Si", "Si", "Si", "Si", "Si", "Si", "Si", "Si", "Si", "Si", "Si", "Si", "Si", "Si", "Si", "Si", "Si", "Si", "Si", "Si", "Si", "Si", "Si", "Si", "Si", "Si", "Si", "Si", "Si", "Si", "Si", "Si", "Si", "Si", "Co", "Si", "Si", "Si", "Si", "Co", "Si", "Co", "Co", "Co", "Co", "Co", "Sn", "Sn", "Sn", "Sn", "Sn", "Sn", "Sn", "Sn", "Sn", "Sn", "Sn", "Sn", "Co", "Co", "Co", "Co", "Co", "Co", "Sn", "Sn", "Sn", "Sn", "Sn", "Sn", "Sn", "Sn", "Sn", "Sn", "Sn", "Sn", "Co", "Co", "Co", "Co", "Co", "Co", "Sn", "Sn", "Sn"], "cartesian_positions_angstrom": [[-5.481, 5.557, -14.236], [-7.655, 7.741, -14.156], [-6.725, 10.743, -14.156], [-2.349, 6.397, -14.138], [-0.177, 4.356, -14.034], [-1.177, 1.436, -13.984], [1.876, 2.273, -12.375], [-4.815, 8.532, -12.287], [-4.029, 6.019, -12.256], [-7.298, 9.195, -12.12], [-3.189, 3.366, -12.013], [0.072, 0.324, -11.985], [-0.527, 2.94, -11.882], [-1.308, 5.46, -11.885], [-6.034, 5.658, -11.332], [-2.49, 7.167, -11.128], [-9.945, 6.832, -10.955], [0.107, 4.527, -10.425], [-7.786, 6.64, -10.396], [0.03, 1.603, -10.148], [-3.853, 5.359, -10.087], [-7.625, 8.876, -9.934], [-1.962, 3.907, -9.759], [-1.729, 6.016, -9.18], [-2.048, 1.676, -9.064], [-6.026, 5.888, -8.898], [-5.5, 9.731, -8.805], [-9.594, 9.57, -8.762], [-1.955, 3.737, -7.559], [-5.701, 7.748, -7.514], [-5.773, 3.915, -7.55], [1.918, 3.822, -7.438], [-9.625, 7.697, -7.369], [3.828, 3.848, -6.078], [-3.817, 7.665, -6.126], [-7.644, 7.716, -6.12], [-0.04, 3.831, -6.144], [-3.851, 3.864, -6.168], [0.0, 1.923, -4.76], [-7.693, 5.77, -4.76], [-7.693, 9.616, -4.76], [0.0, 5.77, -4.76], [-3.846, 5.77, -4.76], [-5.77, 9.616, -3.4], [-1.923, 5.77, -3.4], [-5.77, 5.77, -3.4], [1.923, 1.923, -3.4], [-1.923, 1.923, -3.4], [-9.616, 7.693, -2.04], [-1.923, 7.693, -2.04], [-5.77, 7.693, -2.04], [1.923, 3.846, -2.04], [-1.923, 3.846, -2.04], [-3.846, 7.693, -0.68], [0.0, 3.846, -0.68], [-3.846, 3.846, -0.68], [-7.693, 7.693, -0.68], [3.846, 3.846, -0.68], [-7.693, 5.77, 0.68], [0.0, 5.77, 0.68], [-3.846, 5.77, 0.68], [-7.693, 9.616, 0.68], [0.0, 1.923, 0.68], [-1.923, 5.77, 2.04], [1.923, 1.923, 2.04], [-1.923, 1.923, 2.04], [-5.77, 5.77, 2.04], [-5.77, 9.616, 2.04], [-1.923, 7.693, 3.4], [1.923, 3.846, 3.4], [-1.923, 3.846, 3.4], [-5.77, 7.693, 3.4], [-9.616, 7.693, 3.4], [0.0, 3.846, 4.76], [-7.693, 7.693, 4.76], [3.846, 3.846, 4.76], [-3.846, 3.846, 4.76], [-3.846, 7.693, 4.76], [-0.001, 5.781, 6.139], [-7.71, 9.627, 6.094], [-0.011, 1.926, 6.108], [-3.839, 5.764, 6.16], [-7.669, 5.746, 6.12], [-5.784, 9.585, 7.416], [1.908, 1.942, 7.453], [-1.91, 2.019, 7.495], [-5.776, 5.73, 7.54], [-1.902, 5.724, 7.55], [-9.665, 7.661, 8.725], [1.81, 3.906, 8.756], [-5.853, 7.714, 8.804], [-1.822, 7.628, 8.935], [-1.876, 3.854, 9.035], [3.751, 3.836, 9.952], [-3.884, 7.592, 10.07], [0.14, 4.167, 10.39], [-3.79, 3.623, 10.463], [-8.551, 7.596, 10.79], [-6.267, 7.606, 10.993], [0.819, 1.805, 11.095], [-4.779, 5.811, 11.322], [-7.291, 5.614, 11.416], [-7.36, 9.737, 11.423], [0.116, 5.814, 11.998], [-1.48, 4.301, 12.393], [-5.367, 9.987, 12.492], [-4.268, 7.649, 12.537], [-9.226, 8.848, 12.539], [0.565, 3.371, 12.6], [-3.644, 4.493, 12.647], [-1.309, 1.419, 12.809], [-1.954, 6.932, 13.094], [-6.918, 7.996, 13.441], [-10.136, 7.294, 14.637], [2.293, 2.545, 14.68], [-4.904, 5.906, 14.704], [-4.061, 8.966, 14.765], [0.049, 4.556, 14.855], [-2.855, 3.712, 14.926], [-2.0, 6.735, 16.145], [-0.729, 1.595, 16.084], [-7.085, 8.064, 16.328], [-4.529, 7.412, 16.931], [-3.333, 2.226, 16.963], [-9.688, 8.677, 16.944], [-3.897, 4.856, 17.034], [1.253, 3.533, 16.988], [-8.992, 6.158, 16.953], [-6.443, 5.443, 17.702], [-1.342, 4.174, 17.739], [-7.745, 10.645, 17.677], [-3.448, 6.334, 19.19], [1.666, 5.042, 19.175], [-8.585, 7.607, 19.211], [-4.364, 3.349, 19.176], [0.782, 2.065, 19.188], [-5.588, 8.479, 19.194], [-1.35, 4.199, 20.695], [-7.741, 10.606, 20.662], [-6.454, 5.469, 20.682], [-3.943, 4.855, 21.382], [1.246, 3.568, 21.379], [-9.008, 6.087, 21.376], [-3.294, 2.289, 21.32], [-9.71, 8.632, 21.419], [-4.498, 7.396, 21.413], [-1.982, 6.777, 22.228], [-0.745, 1.639, 22.261], [-7.028, 8.024, 22.205]]}}], "notes_on_the_results": {"notes": ["in 1 of its 2 cells the two crystals have mixed, so the interface isn't abrupt: the barrier there is that of the mixed layer found, and not of the contact's own crystal and face, and the interface energy includes the heat of that reaction, as far as this thin cell and short search let it go"]}, "run_times": ["structure search with the learned potential PET-MAD, 4 runs (133 to 149 atoms): 613 to 882 s each on 16 vCPUs (AMD EPYC).", "r²SCAN relaxation in our DFT code, 2 runs (148 to 149 atoms): 220 to 224 s each on 16 vCPUs (AMD EPYC, Intel Xeon).", "r²SCAN single point in our DFT code (148 atoms): 878 s on 16 vCPUs (AMD EPYC).", "r²SCAN single point in our DFT code (149 atoms): 219 s on 16 vCPUs (AMD EPYC)."]}